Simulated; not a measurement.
{"formula": "Ni3MnCr2(PO4)6", "space_group": "R3", "property": "band gap", "method": {"name": "HSE06, without phonons or spin–orbit coupling", "program": "dft", "known_error": "In our tests on 44 magnetic insulators of 3d metals, HSE06 missed the measured gap, mostly an edge of absorption, by 0.7 eV on average, and was usually too wide."}, "notes": ["HSE06's band edges were sought on its k-mesh, at points where the ground state's bands lie at or near their edges, and where its own levels pointed to a narrower gap. So a place that symmetry doesn't fix is usually taken from those bands, and is only rough.", "HSE06 can hold up moments and open a false gap in a compound that is really a metal, as many with one d electron or a mixed valence are.", "Coordinates of k are in the reciprocal axes of the conventional cell.", "The remaining notes are on the crystal's structure and ground state.", "r²SCAN+U can choose the wrong magnetic order, or give one to a crystal that really has none."], "caution": "The crystal's structure or ground state is in some doubt; see the notes after the results.", "structure": {"cell": {"a": 8.467, "c": 19.877}, "sites": [["Ni", "3a", 0, 0, 0], ["Ni", "3a", 0, 0, 0.2193], ["Ni", "3a", 0, 0, 0.5037], ["Mn", "3a", 0, 0, 0.7179], ["Cr", "3a", 0, 0, 0.3622], ["Cr", "3a", 0, 0, 0.8598], ["P", "9b", 0.0008, 0.7024, 0.1084], ["P", "9b", 0.042, 0.3714, 0.2773], ["O", "9b", 0.0144, 0.1975, 0.6737], ["O", "9b", 0.0065, 0.8318, 0.4325], ["O", "9b", 0.0007, 0.797, 0.1723], ["O", "9b", 0.0126, 0.8411, 0.7855], ["O", "9b", 0.1326, 0.6709, 0.7123], ["O", "9b", 0.1658, 0.4482, 0.2169], ["O", "9b", 0.1579, 0.4919, 0.9602], ["O", "9b", 0.1708, 0.4747, 0.5941]], "relaxed_in": "r²SCAN+U (U = 2.4 eV on Ni, 1.7 eV on Mn and 1 eV on Cr)", "starting_structure": "a calculated one from the Alexandria database"}, "values": {"band_gap_eV": 0.25, "gap_type": "direct", "valence_top_at": "near k = (0.23, 0.35, 1.09)", "conduction_bottom_at": "near k = (0.23, 0.35, 1.09)", "least_direct_gap_eV": 0.25, "sizes_of_the_largest_moments_within_atomic_spheres_μB": {"Cr": 2.52, "Mn": 2.52, "Ni": 1.81, "O": 0.14}}, "ground_state": {"method": "r²SCAN+U", "program": "dft", "energy_above_hull_meV_per_atom": 119, "band_gap_eV": 0.07, "magnetic_order": "ferrimagnetic", "kind_of_order_is_decided_in_this_method": false}, "notes_on_the_results": {"notes": ["Both edges belong to the minority spin.", "The remaining notes are on the crystal's structure and ground state.", "The magnetic order is undecided, since the lowest states are too close to rank with confidence."]}, "run_times": {"this_property": ["HSE06 single point with band energies, 3 runs (36 atoms, 3×3×3 k-mesh, spin-polarised): from 4.0 min (bands at 4 k-points) to 13 min (bands at 14 k-points) on 16 vCPUs (Intel Xeon), summing to 22 min.", "PBEsol+U single point, 6 runs (36 atoms, 9 k-points, spin-polarised): 28 to 54 s each on 4 vCPUs (Intel Xeon), summing to 4.1 min.", "PBEsol+U search for the lowest filling of the orbitals (36 atoms, 9 k-points, spin-polarised, light settings): 57 s on 4 vCPUs (Intel Xeon).", "Together these used 6.3 vCPU-hours."]}}